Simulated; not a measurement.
{"what": "the O 1s XPS line, atom by atom", "series": ["the O 1s line in this stack, by the atom's bonds and depth, with typical atoms of the commonest and the most unlike bondings", "the core lines of Al₂O₃ on GaN(0001) and of stacks of the same bonding, by the channel's share of Al", "the O 1s line of O in each bonding at an interface, from that of the amorphous Al₂O₃ there, by the stack"], "stack": "Al₂O₃ on Al₀.₂₅Ga₀.₇₅N(0001)", "model": "The clean cell has 285 atoms and is 11.5 × 11.5 Å in the plane. It repeats 13 Å of Al₀.₂₅Ga₀.₇₅N and 11 Å of amorphous Al₂O₃, with no vacuum. The cell is a periodic stack of 13 Å of Al₀.₂₅Ga₀.₇₅N(0001), at GaN's r²SCAN lattice in the plane, and 11 Å of amorphous Al₂O₃, of about 3.2 g/cm³. The alloy's Al atoms lie at random, while its band edges are those of an ordered crystal. The channel's two faces have 12 N–Al, 10 Ga–O, 4 Al–O, 3 N–H and 1 Ga–H bonds. The film has just enough oxygen to close every shell. The learned potentials NEP89 and PET-MAD melted the film and cooled it over about 110 ps, with restraints that kept the faces' chosen bonds, the layers and a small dipole, and hindered its crystallising. It was chosen from several such quenches for a clean gap and a weak field in the channel, in r²SCAN, as Al₂O₃ on GaN(0001), whose elements were then changed. r²SCAN made and undid 24 defects in it, to let it settle, and relaxed its atoms and its period. A real interface has many local structures, and this is only one model. The disorder of so small a cell leaves a built-in field of about 0.6 V/nm in the film, in HSE06, which shifts its levels with depth. The Al₂O₃ has partly ordered, following the crystal, with its O in five planes, so it is no true glass, though its band edges are taken as the glass's.", "method": "XPS binding energies by ΔSCF in VASP 6.6.1, with plane waves to 420 eV and PAW potentials, in the screened hybrid HSE06, the meta-GGA r²SCAN and the GGA PBEsol, each self-consistent. A binding energy is the total energy with one core electron taken from one atom, less the ground state's, with the atoms held. The valence electrons relax about the hole. The hole is spherical and has no spin, and the other core electrons are frozen, so there are no multiplets, spin–orbit splittings, satellites or widths. The structures were relaxed beforehand in our DFT code's HSE06. The runs have the one k-point (¼, ¼, ¼). The electron leaves the cell, and the hole's periodic images are removed by this study's own solution of Komsa and Pasquarello's model, with the layers' calculated optical permittivities. That leaves a lone hole at its nearest interface, with the thick layer on each side going on for ever, and with any layer of under 8.5 Å between them as it is. No layer has free carriers. The PAW files are Al_GW, Ga_d, H, N and O. VASP's warning from BRMIX comes once, as a charged cell's run starts from neutral atoms' densities, and is harmless there. Where mixing didn't settle, a run went on by direct minimisation, and any error from FEXCP is that first try's.", "known_errors": "Against measurements, this study's HSE06 values (r²SCAN's at metals) were off on average by 0.32 eV (28.4%) in 55 shifts of atoms at interfaces or defects (with the right sign in 50 of the 51 of 0.3 eV or more), 0.33 eV (12.1%) in 16 shifts between layers (with the right sign in 16 of the 16 of 0.3 eV or more) and 0.42 eV (42% of a typical shift of 1 eV) in 38 lines counted from another element's or from a metal's Fermi level. Our marks are 25% with nine right signs in ten for each of the first two groups, and 0.5 eV for the third. By those, the first misses. Without GeO₂'s values, whose miss led us to change Ge's PAW file, the first group was 0.29 eV (26.6%) off, and the first misses. 49 more measured values have no calculated one. A measured peak's assignment to a bonding is itself often inferred, and some were measured on another shell, as Ga's and Ge's 3d. Of the shifts in the first two groups, O's 12 were 0.50 eV (32.1%) off. As a test of the frozen core, HSE06's shifts between gas molecules were set against all-electron ΔSCF in PySCF: O 1s was, on average over 15 shifts, 0.02 eV (1%) off. In r²SCAN, a cell of twice the area moved six shifts in three clean stacks by up to 0.04 eV (4% of a shift of 1 eV), and a 4 × 4 mesh of k-points by up to 0.01. A shift between two layers includes this model's interface dipole. Its error can only be judged from the band offsets, which have the functional's own error too. In our DFT code's HSE06 its barrier for holes from Al₀.₂₅Ga₀.₇₅N into amorphous Al₂O₃, at its (0001) face, is 0.77 eV (77%) under the median of 2 laboratories' measurements.", "conventions": "A shift is positive where the binding energy is higher, and counts from a layer's mean line in the clean stack: O 1s from that of the amorphous Al₂O₃. A mean line is that of the layer's regular inner atoms, with their mean initial state and the mean screening of up to three of them. A shift's initial-state part is that of the core's Kohn–Sham level in the ground state, and its final-state part is the rest, which comes from how the hole is screened. Each binding energy is calculated as a difference from the same line in a gas, and put on an absolute scale by the measured O 1s at 539.9 eV in H₂O (as given in Huang, J. Chem. Theory Comput., 20, 7990, 2024). A shift uses no measured value. The valence edge of Al₀.₂₅Ga₀.₇₅N is its bulk's, at the layer's middle in the clean stack, in each functional's own bands, and a crystal's includes spin–orbit coupling. Its distance from this cell's last filled level is our DFT code's, with r²SCAN's for PBEsol. A measurement from the Fermi level is higher by that level's height over the edge. An IAO charge is an atom's charge in our DFT code's intrinsic atomic orbitals, in HSE06, without the hole. Atoms keep their numbers in the clean stack. A depth counts from the plane that divides two layers, which an interface's own atoms can lie on either side of. Interface 1 is the Ga face, (0001), of Al₀.₂₅Ga₀.₇₅N under Al₂O₃. Interface 2 is the N face, (000-1), of Al₀.₂₅Ga₀.₇₅N under Al₂O₃.", "mean_lines": [{"line": "O 1s", "layer": "amorphous Al₂O₃", "inner_atoms": 40, "of_which_a_hole_counts_in_the_mean": 3, "shift_eV": "the zero", "O 1s binding energy from the valence edge of Al₀.₂₅Ga₀.₇₅N, eV": {"HSE06": 528.96, "r²SCAN": 529.58, "PBEsol": 529.88}, "standard_deviation_of_their_initial_state_shifts_in_PBEsol_eV": 0.44, "slope_of_the_layer's_initial_state_shifts_along_z_in_PBEsol_eV_per_nm": 0.51, "part of the line that is screening by the other layers, in the continuum model, eV": -0.09}], "atoms_with_a_hole": [{"atom": "O154", "place": "1.1 Å into the amorphous Al₂O₃ from interface 1", "bonds_angstrom": {"Al276": 1.778, "Ga139": 1.944, "Al275": 1.959}, "bond_angles_degrees": [110, 124, 125], "iao_charge": -0.82, "O 1s shift, eV": {"HSE06": 0.04, "r²SCAN": 0.01, "PBEsol": -0.01}, "parts_of_PBEsol's_shift_eV": {"initial_state": 0.48, "final_state": -0.49}}, {"atom": "O233", "place": "4.9 Å into the amorphous Al₂O₃ from interface 1", "bonds_angstrom": {"Al262": 1.785, "Al203": 1.918, "Al209": 1.933, "Al189": 2.067}, "iao_charge": -0.87, "O 1s shift, eV": {"HSE06": -0.1, "r²SCAN": -0.11, "PBEsol": -0.07}, "parts_of_PBEsol's_shift_eV": {"initial_state": -0.1, "final_state": 0.03}}, {"atom": "O217", "place": "4.9 Å into the amorphous Al₂O₃ from interface 1", "bonds_angstrom": {"Al174": 1.689, "Al209": 1.729}, "bond_angles_degrees": [120], "iao_charge": -0.96, "O 1s shift, eV": {"HSE06": -1.36, "r²SCAN": -1.34, "PBEsol": -1.3}, "parts_of_PBEsol's_shift_eV": {"initial_state": -1.24, "final_state": -0.06}}, {"atom": "O170", "place": "5.4 Å into the amorphous Al₂O₃ from interface 1", "bonds_angstrom": {"Al178": 1.775, "Al262": 1.79, "Al240": 1.808}, "bond_angles_degrees": [101, 120, 133], "iao_charge": -0.89, "O 1s shift, eV": {"HSE06": 0.45, "r²SCAN": 0.44, "PBEsol": 0.41}, "parts_of_PBEsol's_shift_eV": {"initial_state": 0.22, "final_state": 0.19}}, {"atom": "O260", "place": "3.2 Å into the amorphous Al₂O₃ from interface 2", "bonds_angstrom": {"Al192": 1.857, "Al195": 1.859, "Al203": 1.866, "Al226": 2.248}, "iao_charge": -0.87, "O 1s shift, eV": {"HSE06": 0.34, "r²SCAN": 0.33, "PBEsol": 0.34}, "parts_of_PBEsol's_shift_eV": {"initial_state": 0.37, "final_state": -0.03}}, {"atom": "O265", "place": "3.2 Å into the amorphous Al₂O₃ from interface 2", "bonds_angstrom": {"Al257": 1.809, "Al173": 1.937, "Al202": 1.965}, "bond_angles_degrees": [104, 116, 139], "iao_charge": -0.89, "O 1s shift, eV": {"HSE06": -0.41, "r²SCAN": -0.41, "PBEsol": -0.38}, "parts_of_PBEsol's_shift_eV": {"initial_state": -0.16, "final_state": -0.22}}, {"atom": "O219", "place": "1.5 Å into the amorphous Al₂O₃ from interface 2", "bonds_angstrom": {"Al179": 1.707, "Al202": 1.726}, "bond_angles_degrees": [140], "iao_charge": -0.95, "O 1s shift, eV": {"HSE06": -1.32, "r²SCAN": -1.3, "PBEsol": -1.27}, "parts_of_PBEsol's_shift_eV": {"initial_state": -1.03, "final_state": -0.24}}, {"atom": "O187", "place": "1.1 Å into the amorphous Al₂O₃ from interface 2", "bonds_angstrom": {"Al208": 1.773, "Al183": 1.812, "Al251": 1.85}, "bond_angles_degrees": [116, 117, 124], "iao_charge": -0.87, "O 1s shift, eV": {"HSE06": 0.44, "r²SCAN": 0.43, "PBEsol": 0.38}, "parts_of_PBEsol's_shift_eV": {"initial_state": 0.48, "final_state": -0.1}}], "agreement_of_the_functionals_on_those_shifts": {"margin": 0.1, "all methods": {"on_each_atom's_sign": {"agree": 6, "disagree": 0, "too_close_to_tell": 2}, "on_each_pair's_order": {"agree": 23, "disagree": 0, "too_close_to_tell": 5}}, "r²SCAN against HSE06": {"on_each_atom's_sign": {"agree": 6, "disagree": 0, "too_close_to_tell": 2}, "on_each_pair's_order": {"agree": 25, "disagree": 0, "too_close_to_tell": 3}, "mean_difference": -0.00375, "mean_absolute_difference_as_percent_of_the_mean_size": 2.5, "mean_absolute_difference_in_changes_between_atoms_as_percent_of_their_mean_size": 2.2}, "PBEsol against HSE06": {"on_each_atom's_sign": {"agree": 6, "disagree": 0, "too_close_to_tell": 2}, "on_each_pair's_order": {"agree": 23, "disagree": 0, "too_close_to_tell": 5}, "mean_difference": 0.0025, "mean_absolute_difference_as_percent_of_the_mean_size": 7.2, "mean_absolute_difference_in_changes_between_atoms_as_percent_of_their_mean_size": 6.6}}, "PBEsol's initial-state shifts of all the O atoms, with no hole": [{"layer": "amorphous Al₂O₃", "bonded_to": "two Al", "atoms": 2, "mean_eV": -1.13, "range_eV": [-1.24, -1.03]}, {"layer": "amorphous Al₂O₃", "bonded_to": "three Al", "atoms": 58, "mean_eV": 0.16, "range_eV": [-0.69, 0.91]}, {"layer": "amorphous Al₂O₃", "bonded_to": "four Al", "atoms": 9, "mean_eV": 0.19, "range_eV": [-0.14, 0.64]}, {"layer": "amorphous Al₂O₃", "bonded_to": "two Al and one Ga", "atoms": 10, "mean_eV": 0.15, "range_eV": [-0.37, 0.75]}], "median minutes for one hole on 32 CPUs, with each functional starting from the last one's orbitals": {"PBEsol": 4.5, "r²SCAN": 5.0, "HSE06": 35.1}, "run_times": ["single points of the ground state in VASP, in PBEsol, then r²SCAN, then HSE06 (285 atoms): 2,915 s on 32 vCPUs (AMD EPYC).", "single points with a core hole in VASP, in PBEsol, then r²SCAN, then HSE06, 8 runs (285 atoms): 2,077 to 3,852 s each on 32 vCPUs (AMD EPYC)."]}